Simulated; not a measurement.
{"material": "C2/c Cu₆Sn₅(100) on Fm-3m Ag(110)", "family": "joints between two conductors", "design": {"substrate": "Ag", "film": "Cu6Sn5", "fit": 1}, "method": "One abrupt interface between two stoichiometric slabs in vacuum, at 0 K, with the film strained to the substrate. Indices are on the axes of each space group's standard setting. Each crystal was relaxed beforehand in r²SCAN+rVV10 in VASP. The learned potential PET-MAD ranked its faces and endings, and with D3 chose the arrangement, and but for magnetic metals and some other magnets set the film's thinning and inner displacements and each slab's far face, which DFT holds as they are. r²SCAN+rVV10 in our DFT code (PAW, 480 eV, dipole correction) relaxed up to 6 Å on each side of the interface, and the same atoms of each slab alone, for up to three pairs of endings. The values are those of the pair with the highest work of separation less the cost of its two cuts, which is the potential's less what the bare slabs gain in DFT.", "check_against_measurements": {"summary": "The works were compared with published values for 30 pairs. The 6 pairs of solid elements, whose values rest on estimated surface energies, were 0.27 J/m² off (root mean square), but the 24 of a metal on a carbide, nitride or boride, mostly measured as liquid drops and then raised by 28% (the median by which the solid metals' calculated surface energies exceed their liquids' measured surface tensions), were 1.3 J/m² too high on average, and their differences hardly beat predicting none (1.15 against 1.26 J/m²). The work functions of 41 faces, nearly all of elements, were 0.31 eV off, and 0.11 eV too low on average. Works between other compounds, and the distance, are unchecked. About a fifth of the library was added after this comparison: most of its magnets, ordered alloys and semimetals, every crystal of over 24 atoms, and those with Pr, Nd or a noble gas.", "properties": {"work of separation": {"bar": "missed, with an error in a change of 1.18 J/m², against a bar of 0.45 and 1.44 for predicting no change", "least_change_taken_as_resolved": "1.45 J/m²"}, "contact potential": {"bar": "missed, with an error in a change of 0.41 eV, against a bar of 0.30 and 0.82 for predicting no change", "least_change_taken_as_resolved": "0.45 eV"}}}, "warnings": ["Nothing tests how far the two crystals would react in time, or whether this interface could be grown. Other faces, endings or oxygen contents can give very different values."], "caution": "Some of these results are doubtful; see the notes after them.", "substrate": {"formula": "Ag", "space_group": "Fm-3m", "lattice_lengths_A": [4.083, 4.083, 4.083], "face": "(110)", "cells_in_the_ending": 1, "outer_planes_before_relaxing": "Ag, Ag at 1.4 Å, Ag at 2.9 Å", "bare_work_function_eV": 4.22}, "film": {"formula": "Cu6Sn5", "space_group": "C2/c", "lattice_lengths_A": [10.944, 7.237, 9.824], "face": "(100)", "cells_in_the_ending": 1, "outer_planes_before_relaxing": "Cu₂Sn₂, Cu₂Sn₂ at 1.1 Å, Cu₂Sn₂ at 2.2 Å", "on_the_relaxed_bare_face": "each element's outermost atom lies at a depth of 0.0 Å for Sn and 0.5 Å for Cu", "note": "The lattice lengths are the unstrained crystal's, and the bare levels the strained film's.", "bare_work_function_eV": 4.5}, "fit": "1 cell of Cu₆Sn₅(100) on 6 of Ag(110), with [010] along [1-1-1], in 70.7 Å² and 114 atoms; the film is strained by +1.8% and −2.3% in the plane and +0.4% along its normal", "values": {"work_of_separation_J_per_m2": 1.86, "shortest_distance_across_A": 2.62, "contact_potential_eV": 0.27}, "standard_errors": {}, "definitions": {"work_of_separation_J_per_m2": "The energy to part the interface into two relaxed slabs, with the film still strained.", "shortest_distance_across_A": "The shortest distance between an atom of the substrate and one of the film.", "contact_potential_eV": "The film's work function less the substrate's, on the bare faces that join."}, "search": ["the learned potential PET-MAD, with D3's dispersion, relaxed 30 placings of 3 pairs of endings, and has a work of separation of 1.98 J/m² for this one", "Cu₆Sn₅ ends, before relaxing and in one cell of its face, in Cu₂Sn₂, Cu₂Sn₂ at 1.1 Å, Cu₂Sn₂ at 2.2 Å"], "other_endings": ["in the same DFT with Cu₆Sn₅ ending in Cu₂Sn₂, Cu₂Sn₂ at 1.2 Å, Cu₄Sn₂ at 2.3 Å, which ranks 0.06 J/m² behind: contact potential +0.39 eV and work of separation 1.79 J/m², with a bare work function of 4.62 eV for Cu₆Sn₅ and Cu–Ag nearest across (its joined cell's furthest atom, of Cu, moved 0.35 Å)", "in the same DFT with Cu₆Sn₅ ending in Cu₂Sn₂, Cu₄Sn₂ at 1.2 Å, Cu₂Sn₂ at 2.3 Å, which ranks 0.11 J/m² behind: contact potential +0.32 eV and work of separation 1.75 J/m², with a bare work function of 4.54 eV for Cu₆Sn₅ and Cu–Ag nearest across (its joined cell's furthest atom, of Cu, moved 0.66 Å)"], "bonding": "shortest distance across 2.62 Å (Cu–Ag, the film's atom first); contacts within 1.17 times their covalent radii and 0.7 Å of both atoms' shortest: Cu–Ag 19.8 per nm² at 2.62–3.07 Å, Sn–Ag 19.8 per nm² at 2.68–3.30 Å", "structure": {"cell_A": [[5.774, 4.083, 0.0], [-5.774, 8.165, 0.0], [0.0, 0.0, 40.32]], "symbols": "Ag Ag Ag Ag Ag Ag Ag Ag Ag Ag Ag Ag Ag Ag Ag Ag Ag Ag Ag Ag Ag Ag Ag Ag Ag Ag Ag Ag Ag Ag Ag Ag Ag Ag Ag Ag Ag Ag Ag Ag Ag Ag Ag Ag Ag Ag Ag Ag Sn Sn Cu Cu Cu Cu Cu Cu Sn Sn Cu Cu Sn Sn Cu Cu Sn Sn Sn Sn Cu Cu Sn Sn Cu Cu Cu Cu Cu Cu Sn Sn Cu Cu Sn Sn Cu Cu Sn Sn Sn Sn Cu Cu Sn Sn Cu Cu Cu Cu Cu Cu Sn Sn Cu Cu Sn Sn Cu Cu Sn Sn Sn Sn Cu Cu", "substrate_atoms": 48, "positions_from_the_learned_potential_A": [[-1.44, 6.12, 6.81], [-2.88, 4.08, 8.13], [-1.44, 6.12, 9.63], [-2.89, 4.08, 11.06], [-1.47, 6.13, 12.5], [2.87, 8.15, 13.94], [-1.54, 6.07, 15.4], [-2.76, 3.92, 16.9], [-1.44, 10.21, 6.81], [-2.88, 8.17, 8.13], [-1.44, 10.21, 9.63], [-2.89, 8.17, 11.06], [-1.47, 10.18, 12.52], [-2.93, 8.14, 14.06], [-1.5, 10.21, 15.41], [-2.97, 8.31, 17.08], [1.44, 2.04, 6.81], [-5.77, 8.17, 8.13], [1.45, 2.04, 9.63], [0.0, 0.0, 11.06], [1.45, 2.05, 12.52], [-0.0, 12.22, 13.86], [1.45, 2.12, 15.36], [-5.74, 8.16, 16.56], [1.44, 6.12, 6.81], [0.0, 4.08, 8.13], [1.45, 6.12, 9.63], [0.0, 4.08, 11.06], [1.45, 6.12, 12.51], [0.01, 4.13, 13.93], [1.49, 6.1, 15.45], [0.0, 4.19, 16.81], [-4.33, 6.12, 6.81], [0.0, 8.17, 8.13], [-4.33, 6.12, 9.63], [0.0, 8.17, 11.06], [1.44, 10.19, 12.52], [-0.03, 8.13, 13.91], [1.43, 10.11, 15.45], [-0.23, 8.04, 16.7], [-1.44, 2.04, 6.81], [2.89, 4.08, 8.13], [-1.44, 2.04, 9.63], [2.89, 4.08, 11.06], [-1.44, 2.06, 12.48], [2.9, 4.11, 13.98], [-1.4, 2.07, 15.3], [3.57, 5.23, 17.8], [-0.33, 7.5, 33.5], [4.07, 4.49, 33.51], [-1.19, 10.1, 33.18], [1.92, 6.17, 33.19], [0.59, 1.38, 32.22], [-2.01, 5.67, 32.22], [-1.62, 2.7, 32.21], [-2.52, 8.19, 32.21], [0.38, 4.26, 32.42], [-4.65, 6.83, 32.42], [2.67, 5.06, 31.1], [-0.4, 9.01, 31.1], [1.98, 7.94, 31.23], [2.89, 2.46, 31.23], [-4.19, 8.42, 30.19], [-1.29, 4.35, 30.19], [-0.76, 1.63, 29.92], [-1.79, 7.02, 29.92], [-0.14, 10.73, 29.2], [0.96, 5.39, 29.2], [3.32, 3.9, 28.95], [0.48, 8.02, 28.95], [-2.83, 4.58, 28.03], [1.89, 1.79, 28.03], [-3.59, 7.3, 27.98], [-0.42, 3.41, 27.98], [-1.64, 10.96, 26.87], [1.25, 6.88, 26.87], [1.74, 4.16, 26.87], [0.76, 9.59, 26.87], [3.84, 5.65, 26.87], [-1.34, 8.11, 26.87], [0.32, 2.37, 25.76], [-2.85, 6.25, 25.76], [-0.45, 5.09, 25.71], [-5.16, 7.88, 25.71], [-0.84, 9.8, 24.77], [2.08, 5.74, 24.77], [2.65, 3.04, 24.56], [1.51, 8.36, 24.56], [-2.55, 7.99, 23.75], [-1.41, 2.67, 23.75], [0.94, 1.23, 23.53], [-1.98, 5.29, 23.53], [0.54, 5.88, 22.6], [-0.54, 11.31, 22.6], [-0.22, 8.64, 22.58], [2.95, 4.75, 22.54], [-4.03, 8.3, 21.52], [-1.21, 4.14, 21.4], [-0.69, 1.45, 21.46], [-1.62, 6.82, 21.49], [1.38, 2.99, 21.34], [-3.75, 5.37, 21.5], [3.68, 3.73, 20.25], [0.51, 7.55, 20.36], [2.86, 6.43, 20.3], [-1.68, 9.25, 20.33], [-3.14, 7.19, 19.53], [-0.48, 3.04, 19.27], [0.38, 0.37, 19.23], [-1.1, 5.68, 18.97], [1.2, 9.46, 18.48], [1.98, 2.89, 18.11], [-1.24, 10.54, 18.11], [1.26, 6.46, 18.19]], "relaxed_positions_A": [[-1.44, 6.12, 6.81], [-2.88, 4.08, 8.13], [-1.44, 6.12, 9.63], [-2.89, 4.08, 11.06], [-1.47, 6.13, 12.49], [2.87, 8.15, 13.94], [-1.54, 6.08, 15.38], [-2.76, 3.93, 16.91], [-1.44, 10.21, 6.81], [-2.88, 8.17, 8.13], [-1.44, 10.21, 9.63], [-2.89, 8.17, 11.06], [-1.47, 10.18, 12.52], [-2.93, 8.14, 14.03], [-1.51, 10.19, 15.42], [-2.99, 8.28, 17.02], [1.44, 2.04, 6.81], [-5.77, 8.17, 8.13], [1.45, 2.04, 9.63], [0.0, 0.0, 11.06], [1.46, 2.05, 12.5], [-0.01, 12.22, 13.85], [1.42, 2.11, 15.34], [-5.79, 8.14, 16.56], [1.44, 6.12, 6.81], [0.0, 4.08, 8.13], [1.45, 6.12, 9.63], [0.0, 4.08, 11.06], [1.45, 6.12, 12.52], [0.0, 4.14, 13.93], [1.5, 6.11, 15.48], [-0.01, 4.19, 16.81], [-4.33, 6.12, 6.81], [0.0, 8.17, 8.13], [-4.33, 6.12, 9.63], [0.0, 8.17, 11.06], [1.44, 10.19, 12.51], [-0.03, 8.12, 13.93], [1.42, 10.11, 15.44], [-0.25, 8.04, 16.73], [-1.44, 2.04, 6.81], [2.89, 4.08, 8.13], [-1.44, 2.04, 9.63], [2.89, 4.08, 11.06], [-1.44, 2.06, 12.47], [2.9, 4.11, 13.98], [-1.41, 2.07, 15.29], [3.54, 5.22, 17.81], [-0.29, 7.49, 33.52], [4.11, 4.48, 33.53], [-1.15, 10.09, 33.2], [1.96, 6.16, 33.21], [0.63, 1.37, 32.24], [-1.97, 5.66, 32.24], [-1.58, 2.69, 32.23], [-2.48, 8.17, 32.22], [0.42, 4.25, 32.44], [-4.62, 6.82, 32.44], [2.71, 5.05, 31.12], [-0.36, 9.0, 31.12], [2.02, 7.93, 31.25], [2.93, 2.45, 31.25], [-4.15, 8.41, 30.21], [-1.25, 4.34, 30.21], [-0.72, 1.62, 29.94], [-1.75, 7.01, 29.94], [-0.1, 10.72, 29.22], [1.0, 5.38, 29.22], [3.36, 3.89, 28.97], [0.52, 8.01, 28.97], [-2.79, 4.56, 28.05], [1.93, 1.78, 28.05], [-3.55, 7.29, 28.0], [-0.38, 3.4, 28.0], [-1.6, 10.95, 26.89], [1.29, 6.86, 26.89], [1.78, 4.15, 26.89], [0.8, 9.58, 26.89], [3.88, 5.64, 26.89], [-1.3, 8.09, 26.89], [0.36, 2.36, 25.78], [-2.81, 6.24, 25.78], [-0.41, 5.08, 25.73], [-5.12, 7.87, 25.73], [-0.8, 9.79, 24.79], [2.12, 5.73, 24.79], [2.69, 3.03, 24.58], [1.55, 8.35, 24.57], [-2.52, 7.98, 23.77], [-1.37, 2.66, 23.77], [0.98, 1.22, 23.55], [-1.95, 5.28, 23.55], [0.57, 5.89, 22.62], [-0.5, 11.32, 22.64], [-0.19, 8.65, 22.61], [2.97, 4.77, 22.56], [-4.03, 8.27, 21.53], [-1.17, 4.18, 21.41], [-0.67, 1.46, 21.47], [-1.58, 6.83, 21.47], [1.43, 2.96, 21.44], [-3.73, 5.39, 21.54], [3.66, 3.77, 20.26], [0.55, 7.6, 20.39], [2.9, 6.46, 20.31], [-1.71, 9.28, 20.43], [-3.12, 7.25, 19.5], [-0.43, 3.09, 19.3], [0.36, 0.39, 19.22], [-1.08, 5.73, 18.93], [1.2, 9.51, 18.45], [1.96, 2.83, 18.06], [-1.27, 10.54, 18.18], [1.29, 6.52, 18.21]], "largest_force_eV_per_A": 0.012}, "notes_on_the_results": {"warnings": ["The joined cell has rearranged, moving an atom of Ag in Ag by 1.6 Å and an atom of Sn in Cu₆Sn₅ by 1.2 Å, and another search could end elsewhere."]}, "run_times": ["structure search with the learned potential PET-MAD and D3 (114 atoms): 151 s on 16 vCPUs (Intel Xeon).", "r²SCAN+rVV10 relaxation of a slab in our DFT code, 7 runs (48 to 114 atoms): 26 to 452 s each on 16 vCPUs (Intel Xeon).", "r²SCAN+rVV10 single point of a slab in our DFT code, 3 runs (114 atoms): 215 to 282 s each on 60 vCPUs (AMD EPYC).", "r²SCAN+rVV10 single point of a slab in our DFT code, 4 runs (48 to 66 atoms): 104 to 214 s each on 16 vCPUs (Intel Xeon)."]}